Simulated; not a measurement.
{"formula": "Co3GeSb5", "space_group": "P2/m", "property": "relaxed structure and formation energy", "method": {"name": "r²SCAN", "program": "dft", "known_error": "On magnetic metals in our tests, it missed measured formation enthalpies by 0.08 eV per atom and volumes by 2% on average. Its competing phases and elements may have used any of our builds. Put on one zero, their energies agreed within 0.13 meV per atom in nine of ten, but about one magnetic run in fifty ended in another state."}, "notes": ["A learned potential took the relaxation's first steps, and DFT finished it. No distortion of lower symmetry was looked for, except any that an order of spins or orbitals brings, so the crystal may be unstable against one.", "The values with spin–orbit coupling rest on a further run, with no atom moved and the spins started along c. All the others leave it out.", "The hull is built from a list of measured and predicted phases of these elements, in the same method. Most of those were relaxed by a learned potential and then loosely by DFT, which in a few left the potential's cell as it was.", "In our tests the cohesive energies of 22 transition metals missed by 0.4 eV per atom on average, and a compound carries its elements' errors in proportion.", "The states at the Fermi level are averaged over about 0.1 eV.", "A label such as Co1 counts that element's sites, in the structure's order.", "Our list of phases has no other structure of this formula, so none was compared.", "r²SCAN puts the magnetic metals Cr, Fe and Co too low in energy beside many of their compounds, so one that has been made can seem unstable, most of all where that element is among its competing phases. In our tests, the formation energies of CoSb, Co₂P, Zr₂Co, HfCo₂, FeGe, FeSi and Cr₃Si lay about 0.1 to 0.2 eV per atom above measured ones, but those of Pt's alloys with Cr or Fe (CrPt₃, FePt, FePt₃ and Fe₃Pt) lay about as far below.", "r²SCAN can give a metal moments that are too large, or that the real one lacks, and can choose the wrong order."], "caution": "Some of these results are doubtful; see the notes after them.", "structure": {"cell": {"a": 5.632, "b": 3.235, "c": 19.17, "beta": 90.29}, "sites": [["Co", "1a", 0, 0, 0], ["Co", "1h", 0.5, 0.5, 0.5], ["Co", "2m", 0.0062, 0, 0.67], ["Co", "2n", 0.4912, 0.5, 0.8322], ["Ge", "2m", 0.1988, 0, 0.7858], ["Sb", "2m", 0.1822, 0, 0.1238], ["Sb", "2m", 0.194, 0, 0.4523], ["Sb", "2n", 0.3022, 0.5, 0.2833], ["Sb", "2n", 0.3061, 0.5, 0.9513], ["Sb", "2n", 0.3105, 0.5, 0.6206]], "relaxed_in": "r²SCAN", "before_relaxation": {"source": "a calculated one from the Alexandria database", "space_group": "P2/m", "cell": {"a": 5.629, "b": 3.264, "c": 19.185, "beta": 90.33}, "sites": [["Co", "1a", 0, 0, 0], ["Co", "1h", 0.5, 0.5, 0.5], ["Co", "2m", 0.0066, 0, 0.6702], ["Co", "2n", 0.4911, 0.5, 0.8323], ["Ge", "2m", 0.2035, 0, 0.7843], ["Sb", "2m", 0.186, 0, 0.1228], ["Sb", "2m", 0.1935, 0, 0.4507], ["Sb", "2n", 0.2977, 0.5, 0.2825], ["Sb", "2n", 0.3031, 0.5, 0.9507], ["Sb", "2n", 0.3072, 0.5, 0.6208]]}}, "values": {"formation_energy_eV_per_atom": -0.029, "energy_above_hull_meV_per_atom": 99, "cohesive_energy_eV_per_atom": 3.45, "band_gap_eV": 0.0, "states_at_fermi_level_per_eV_per_atom": 0.11, "unenhanced_sommerfeld_coefficient_mJ_per_K2_per_mol_of_atoms": 0.27, "density_g_per_cm3": 8.16, "volume_Å3_per_atom": 19.4, "magnetic_order": "ferrimagnetic", "kind_of_order_is_decided_in_this_method": false, "net_moment_μB_per_formula_unit": 0.3, "formation_energy_with_spin_orbit_eV_per_atom": -0.027, "band_gap_with_spin_orbit_eV": 0.0, "states_at_fermi_level_with_spin_orbit_per_eV_per_atom": 0.12, "dimensions_of_bonding": 3, "is_polar": false, "nearest_neighbours_Å": {"Co–Ge": 2.47, "Co–Sb": 2.51}, "neighbours": {"Co1 and Co2": "6 Sb at 2.53 to 2.58 Å [octahedron, angles 79 to 101°]", "Co3": "1 Ge at 2.47 Å and 5 Sb (4 at 2.54 and 1 at 2.60 Å)", "Co4": "2 Ge at 2.47 Å and 4 Sb (1 at 2.51, 1 at 2.52 and 2 at 2.59 Å)", "Ge": "3 Co at 2.47 Å and 1 Sb at 2.77 Å", "Sb1": "3 Co (1 at 2.58 and 2 at 2.59 Å) and 1 Ge at 2.77 Å", "Sb2, Sb3, Sb4 and Sb5": "3 Co at 2.51 to 2.60 Å and 1 Sb at 2.85 to 2.87 Å"}, "shortest_distances_of_other_pairs_Å": {"Co–Co": 3.23, "Ge–Ge": 3.23}, "lowest_mixture_of_other_formulas": [{"formula": "CoSb3", "space_group": "Im-3", "share_of_atoms": 0.741, "formation_energy_eV_per_atom": -0.142, "structure_is_from": "the Materials Project"}, {"formula": "CoGe", "space_group": "Pnma", "share_of_atoms": 0.222, "formation_energy_eV_per_atom": -0.104, "structure_is_by_analogy": true}, {"formula": "Co", "share_of_atoms": 0.037}], "energy_above_that_mixture_meV_per_atom": 99}, "notes_on_the_results": {"notes": ["The formation energy is relative to ferromagnetic fcc Co (lower in r²SCAN than its usual form), diamond Ge and rhombohedral Sb.", "The magnetic order is undecided, since the lowest states are too close to rank with confidence."]}, "run_times": {"relaxation_and_ground_state": ["The learned potential PET-OMat, first guess at the structure, which DFT may not use (18 atoms): 12 s on 4 vCPUs (AMD EPYC).", "r²SCAN single point (18 atoms, 24 k-points, spin-polarised): 29 s on 4 vCPUs (Intel Xeon).", "r²SCAN single point, 31 runs: from 11 s (18 atoms, 96 k-points, light settings) to 2.1 min (36 atoms, 132 k-points, spin-polarised) on 16 vCPUs, summing to 24 min.", "r²SCAN relaxation, 2 runs (18 atoms, spin-polarised): 49 s (120 k-points, 6 steps) and 2.0 min (264 k-points, 5 steps) on 16 vCPUs (Intel Xeon).", "r²SCAN single point, 6 runs (36 atoms, spin-polarised, light settings): from 21 min to 39 min (both of those: 60 k-points) on 16 vCPUs (Intel Xeon), summing to 2.7 h.", "r²SCAN single point, 10 runs (36 atoms, spin-polarised, light settings): from 11 min (60 k-points) to 31 min (48 k-points) on 32 vCPUs (Intel Xeon), summing to 3.2 h.", "r²SCAN single point, with its SCF unconverged, 3 runs (36 atoms, spin-polarised, light settings): from 13 min to 25 min (both of those: 48 k-points) on 16 vCPUs (Intel Xeon), summing to 56 min.", "r²SCAN single point with band energies (18 atoms, 264 k-points, bands at 170 k-points, spin-polarised): 2.4 min on 16 vCPUs (Intel Xeon).", "r²SCAN single point with density of states (18 atoms, 70 k-points, 560-point k-mesh for the density of states, spin-polarised): 57 s on 16 vCPUs (Intel Xeon).", "r²SCAN+SOC single point with density of states (18 atoms, 70 k-points, 560-point k-mesh for the density of states): 4.0 min on 16 vCPUs (Intel Xeon).", "Together these used 168 vCPU-hours."]}}